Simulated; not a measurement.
{"formula": "NaAtO3", "space_group": "Pnma", "property": "refractive index and optical absorption", "method": {"name": "r²SCAN with spin–orbit coupling, by independent particles, with the shift that would give HSE06's gap without the coupling, and without excitons, local fields or phonons", "program": "dft", "known_error": "In our tests it missed 15 measured gaps of compounds of Tl, Pb or Bi by 0.4 eV on average, mostly too low, and eight refractive indices were 4% too high."}, "notes": ["Each transition is smeared by 0.1 eV, which limits how well an onset is placed.", "The remaining notes are on the crystal's structure and ground state.", "Nearly all the compounds of At from which the hull is built are copies of like elements' compounds, so a missing competing phase is likelier than usual.", "Spin–orbit coupling, left out unless a result names it, is strong in At. In our r²SCAN tests it raised four astatides' formation energies by 0.2 eV per At atom, lowered KAtF₄'s by as much, and narrowed the astatides' gaps by up to 0.9 eV.", "The gap in r²SCAN is typically 20 to 30% too narrow, by our tests.", "With spin–orbit coupling a gap in r²SCAN is usually too narrow, so it needn't be nearer the real one than the gap without."], "values": {"refractive_index_at_long_wavelengths": 2.1, "electronic_permittivity": 4.42, "refractive_index_at_589_nm": 2.18, "refractive_index_at_589_nm_by_polarisation": {"along a": 2.03, "along b": 2.29, "along c": 2.22}, "birefringence_at_long_wavelengths": 0.227, "birefringence_at_589_nm": 0.262, "abbe_number": 20, "onset_of_direct_absorption_at_1_per_μm_eV": 4.32, "onset_above_band_gap_eV": 0.12, "onset_of_direct_absorption_at_10_per_μm_eV": 4.44, "direct_absorption_at_589_nm_per_μm": 0, "efficiency_of_an_ideal_solar_cell_0.5_μm_thick_by_direct_absorption_percent": 0.0}, "structure": {"cell": {"a": 6.336, "b": 7.615, "c": 5.858}, "sites": [["Na", "4a", 0, 0, 0], ["At", "4c", 0.0218, 0.25, 0.4992], ["O", "4c", 0.4011, 0.25, 0.6996], ["O", "8d", 0.1577, 0.5699, 0.6411]], "relaxed_in": "r²SCAN", "starting_structure": "a guess, made by putting other elements into another crystal's structure, with its cell estimated from like compounds, by learned potentials and a fit to DFT's volumes"}, "ground_state": {"method": "r²SCAN", "program": "dft", "energy_above_hull_meV_per_atom": 0, "magnetic_order": "none"}, "notes_on_the_results": {"notes": ["Every transition is moved up by 1.01 eV, which without the coupling would make the least direct gap 4.87 eV, as in HSE06. The coupling narrows r²SCAN's least direct gap by 0.60 eV, to 3.25 eV, which the shift makes 4.27 eV. It narrows r²SCAN's band gap by 0.60 eV, and the same change turns the 4.79 eV in HSE06 into 4.20 eV.", "The polarisations' onsets lie close together: their spread, from where one reaches 1 per μm to where all do, is 0.02 eV.", "Up to 11 eV, the mean ε₂, smoothed by 0.1 eV, has peaks of 6.5 at 5.2 eV, 5.8 at 6.9 eV, 4.4 at 8.4 eV and 2.3 at 10.4 eV.", "Without the coupling, by the same functional and shift, absorption would reach 1 per μm at 4.95 eV, which is 0.16 eV above its band gap of 4.79 eV; the index at 589 nm would be 2.14; the Abbe number would be 23.8; a film's efficiency would be 0.0%."]}, "run_times": {"this_property": ["r²SCAN single point (20 atoms, 36 k-points): 19 s on 4 vCPUs (Intel Xeon).", "HSE06 single point with band energies (20 atoms, 24 k-points, bands at 5 k-points): 37 s on 16 vCPUs (Intel Xeon).", "r²SCAN+SOC single point with band energies (20 atoms, 36 k-points, with a search for the band edges over many further k-points): 11 min on 16 vCPUs (Intel Xeon).", "r²SCAN+SOC single point with independent-particle optics (20 atoms, 64 k-points, 1,728-point k-mesh for the optics, 122 empty bands): 49 min on 32 vCPUs (Intel Xeon).", "r²SCAN single point with independent-particle optics (20 atoms, 64 k-points, 1,728-point k-mesh for the optics, 61 empty bands): 5.5 min on 16 vCPUs (Intel Xeon).", "r²SCAN single point with independent-particle optics (20 atoms, 72 k-points, 61 empty bands, k·p interpolation between the k-points): 18 min on 4 vCPUs (Intel Xeon).", "Together these used 32 vCPU-hours."]}}